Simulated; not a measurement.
{"material": "amorphous Sc₀.₆Mg₀.₄O₁.₁₁N₀.₁₂ on 4H-SiC", "family": "amorphous insulators on GaN and silicon carbide", "design": {"channel": "4H-SiC", "host": "Sc", "guest": "Mg", "share": 0.4, "nitrogen": 0.1}, "what": "one cell of amorphous Sc₀.₆Mg₀.₄O₁.₁₁N₀.₁₂", "formula": "Mg20Sc30N6O56", "method": "Quenched from the melt with the learned potential PET-MAD, which also gave the vibrations, and relaxed with its cell in r²SCAN (our DFT code). The gap with vibrations is from one snapshot, so its difference from the gap at rest is noisy. A gap is at Γ. It passes over one filled level for every 20 anions, and up to as many empty ones that are spread over fewer than ten atoms. The optical permittivity is from r²SCAN in VASP.", "check_against_measurements": {"summary": "Barriers for holes were compared with 18 photoemission values from three groups, mostly of simple oxides on GaN. A change of insulator within one group's values was 0.63 eV off, against 1.03 eV for predicting no change, but among the metal oxides alone it was hardly better than predicting no change. Barriers for electrons failed the same check (1.6 eV off, no better than no change), and oxynitrides, the interface's own dipole and the other properties are unchecked.", "properties": {"barrier for holes": {"bar": "missed, with an error in a change of 0.63 eV, where 0.5 was allowed and predicting no change gives 1.03", "least_change_taken_as_resolved": "0.65 eV"}}, "failed": {"barrier for electrons": "an error in a change of 1.63 eV, against a bar of 0.50 and 1.60 for predicting no change"}}, "known_limit": "Against 12 measured cases on GaN and SiC, ten of this method's conduction edges were within about 0.8 eV, as often high as low. MgO's was about 3 eV too low, and that of an oxide of Al and Ti 1.5 eV too high. So a change in the barrier for electrons between insulators was no better than predicting none.", "caveats": ["By our own rule, a cell is partly crystallised if its cations' strongest Bragg peak is over half a perfect crystal's. Glassy ones have 0.15 to 0.4 of it, and some lie between.", "The hybrid's gaps of these glasses can miss those of real films by about 2 eV either way. Silica's is 9.9 eV against a measured 8.9 (Afanas'ev and Stesmans, 2000), and MgO's barriers on GaN are 2.3 eV for holes and 0.1 for electrons, against a measured 1.2 and 2.8 (Supardan and colleagues, 2019)."], "quench_ps": 14.4, "partly_crystallised": false, "density_g_cm3": 3.176, "optical_permittivity_zz": 3.759, "gap_ev": {"r2scan": 3.185, "hse06": 4.032, "dielectric_dependent_pbe0": 4.893, "dielectric_dependent_pbe0_with_vibrations": 4.903}, "cations": {"Mg": {"anions_around": 4.5, "median_bond_angstrom": 2.018}, "Sc": {"anions_around": 5.333, "median_bond_angstrom": 2.099}}, "largest_force_left_ev_angstrom": 0.037, "structure_from_learned_potential": {"lattice_angstrom": [[11.379, 0.0, 0.0], [0.0, 11.379, 0.0], [0.0, 0.0, 11.379]], "sites_fractional": [["O", 0.369, 0.932, 0.1071], ["O", 0.4027, 0.2744, 0.5066], ["Sc", 0.1614, 0.4413, 0.663], ["O", 0.7681, 0.5529, 0.5745], ["Sc", 0.4913, 0.3922, 0.4143], ["Mg", 0.453, 0.557, 0.7287], ["Mg", 0.0523, 0.4005, 0.1632], ["Sc", 0.5642, 0.6877, 0.9362], ["O", 0.3639, 0.383, 0.0075], ["Sc", 0.5417, 0.434, 0.0017], ["N", 0.1723, 0.0707, 0.8084], ["Sc", 0.4087, 0.2143, 0.9226], ["Sc", 0.9362, 0.6462, 0.5395], ["O", 0.4028, 0.6153, 0.8931], ["O", 0.1793, 0.9211, 0.3282], ["Sc", 0.0346, 0.953, 0.7867], ["Mg", 0.3984, 0.0865, 0.1688], ["O", 0.6315, 0.7899, 0.2768], ["N", 0.8683, 0.8873, 0.184], ["Mg", 0.1395, 0.6072, 0.3235], ["O", 0.1069, 0.0, 0.1111], ["Mg", 0.7344, 0.3117, 0.2421], ["O", 0.9776, 0.0396, 0.3633], ["Mg", 0.4034, 0.705, 0.4104], ["O", 0.343, 0.6835, 0.6805], ["O", 0.1266, 0.5489, 0.8838], ["Mg", 0.859, 0.1456, 0.8136], ["Sc", 0.5971, 0.0993, 0.7175], ["O", 0.5068, 0.5674, 0.3696], ["O", 0.7482, 0.7024, 0.9595], ["O", 0.7366, 0.0251, 0.415], ["O", 0.3261, 0.8813, 0.5652], ["O", 0.5749, 0.8318, 0.0421], ["Mg", 0.0971, 0.1856, 0.6567], ["O", 0.0764, 0.5981, 0.635], ["O", 0.8801, 0.7225, 0.6921], ["O", 0.0804, 0.7287, 0.2098], ["O", 0.9619, 0.5202, 0.0715], ["O", 0.2504, 0.6392, 0.4458], ["Sc", 0.1318, 0.1267, 0.9722], ["Sc", 0.3077, 0.0269, 0.7054], ["Sc", 0.2593, 0.2716, 0.4095], ["Sc", 0.4807, 0.8169, 0.6589], ["Sc", 0.2342, 0.837, 0.1581], ["O", 0.9614, 0.056, 0.928], ["N", 0.1234, 0.2781, 0.2759], ["O", 0.5857, 0.6936, 0.7426], ["O", 0.4053, 0.8881, 0.8216], ["Sc", 0.3754, 0.5474, 0.2085], ["O", 0.0676, 0.2914, 0.0269], ["Sc", 0.2884, 0.754, 0.8499], ["Mg", 0.8195, 0.0367, 0.2665], ["Sc", 0.9929, 0.4016, 0.895], ["O", 0.5415, 0.4538, 0.6017], ["O", 0.2013, 0.0829, 0.5429], ["O", 0.7047, 0.2105, 0.63], ["O", 0.1955, 0.5116, 0.1663], ["Sc", 0.2057, 0.7351, 0.583], ["Mg", 0.4855, 0.8412, 0.1978], ["O", 0.5715, 0.9625, 0.6093], ["Sc", 0.0043, 0.853, 0.3086], ["Sc", 0.7316, 0.3701, 0.5495], ["O", 0.774, 0.1606, 0.1545], ["Mg", 0.6149, 0.617, 0.2508], ["O", 0.3241, 0.4277, 0.739], ["O", 0.4668, 0.9558, 0.3384], ["O", 0.6405, 0.5252, 0.8902], ["Sc", 0.6066, 0.9088, 0.4301], ["O", 0.6617, 0.3608, 0.3889], ["N", 0.953, 0.0616, 0.6543], ["O", 0.8849, 0.5366, 0.8429], ["Sc", 0.9649, 0.9198, 0.039], ["Mg", 0.6048, 0.5988, 0.5256], ["O", 0.9868, 0.545, 0.386], ["O", 0.5412, 0.7538, 0.5049], ["Mg", 0.4349, 0.3137, 0.6664], ["O", 0.5144, 0.1134, 0.0347], ["O", 0.2849, 0.1682, 0.056], ["Sc", 0.6739, 0.1981, 0.9912], ["Mg", 0.8944, 0.5389, 0.2423], ["Mg", 0.0014, 0.3523, 0.3975], ["Sc", 0.1216, 0.0971, 0.2651], ["Mg", 0.1043, 0.6266, 0.057], ["Mg", 0.9025, 0.2493, 0.085], ["Mg", 0.4769, 0.953, 0.9715], ["O", 0.018, 0.8013, 0.4816], ["O", 0.0671, 0.3279, 0.7573], ["O", 0.8483, 0.2859, 0.9241], ["Sc", 0.7523, 0.6232, 0.758], ["Mg", 0.286, 0.4873, 0.8991], ["O", 0.5603, 0.2951, 0.8953], ["O", 0.1432, 0.8077, 0.7417], ["Sc", 0.8299, 0.1235, 0.5309], ["N", 0.4267, 0.152, 0.7506], ["N", 0.3715, 0.3763, 0.2808], ["O", 0.1371, 0.3362, 0.5281], ["O", 0.6804, 0.3792, 0.0908], ["Mg", 0.0501, 0.9826, 0.5157], ["Sc", 0.7874, 0.535, 0.0081], ["O", 0.2168, 0.7506, 0.0082], ["O", 0.7014, 0.0844, 0.8579], ["O", 0.987, 0.811, 0.9102], ["Sc", 0.0132, 0.6746, 0.8009], ["O", 0.519, 0.583, 0.1087], ["O", 0.8976, 0.3645, 0.2346], ["Sc", 0.3129, 0.9896, 0.4225], ["Sc", 0.2643, 0.3193, 0.1521], ["Sc", 0.7343, 0.7867, 0.1254], ["O", 0.3571, 0.7272, 0.2434], ["O", 0.7645, 0.6145, 0.1771], ["O", 0.2976, 0.1246, 0.3053], ["O", 0.8755, 0.2884, 0.4932]]}, "structure_after_r2scan": {"lattice_angstrom": [[11.666, 0.08, 0.012], [0.08, 11.382, -0.456], [0.012, -0.456, 11.102]], "sites_fractional": [["O", 0.3646, 0.9316, 0.1244], ["O", 0.4033, 0.2749, 0.4877], ["Sc", 0.161, 0.4516, 0.6573], ["O", 0.7721, 0.5585, 0.574], ["Sc", 0.4998, 0.3872, 0.4087], ["Mg", 0.4464, 0.5527, 0.7152], ["Mg", 0.0484, 0.4043, 0.1572], ["Sc", 0.5584, 0.6584, 0.9467], ["O", 0.3646, 0.3709, 0.9849], ["Sc", 0.5405, 0.4065, 0.0202], ["N", 0.1727, 0.0697, 0.8174], ["Sc", 0.4053, 0.1977, 0.9185], ["Sc", 0.9366, 0.6518, 0.5334], ["O", 0.3997, 0.6179, 0.8856], ["O", 0.171, 0.9265, 0.3349], ["Sc", 0.0302, 0.9636, 0.7886], ["Mg", 0.3878, 0.095, 0.1756], ["O", 0.6335, 0.7897, 0.2812], ["N", 0.8655, 0.8765, 0.1826], ["Mg", 0.1301, 0.6076, 0.3213], ["O", 0.0858, 0.0086, 0.115], ["Mg", 0.749, 0.2938, 0.2507], ["O", 0.9717, 0.0453, 0.3746], ["Mg", 0.4052, 0.7202, 0.4292], ["O", 0.3428, 0.6805, 0.6698], ["O", 0.1334, 0.5562, 0.8713], ["Mg", 0.8507, 0.1712, 0.8052], ["Sc", 0.6055, 0.118, 0.7343], ["O", 0.5046, 0.5655, 0.3749], ["O", 0.743, 0.693, 0.9456], ["O", 0.7365, 0.0292, 0.425], ["O", 0.3356, 0.8684, 0.5547], ["O", 0.5682, 0.8165, 0.0483], ["Mg", 0.1054, 0.174, 0.6804], ["O", 0.0764, 0.6079, 0.6258], ["O", 0.8872, 0.7413, 0.6919], ["O", 0.0902, 0.7277, 0.2116], ["O", 0.9678, 0.5289, 0.0665], ["O", 0.2575, 0.6316, 0.4281], ["Sc", 0.1316, 0.1306, 0.9849], ["Sc", 0.3043, 0.0141, 0.708], ["Sc", 0.2627, 0.2922, 0.3896], ["Sc", 0.4926, 0.8192, 0.6711], ["Sc", 0.2385, 0.8312, 0.1698], ["O", 0.9568, 0.0956, 0.9352], ["N", 0.121, 0.2796, 0.2591], ["O", 0.5853, 0.6795, 0.7405], ["O", 0.3957, 0.8884, 0.8256], ["Sc", 0.3688, 0.5529, 0.2348], ["O", 0.0861, 0.3074, 0.009], ["Sc", 0.2862, 0.7531, 0.8469], ["Mg", 0.819, 0.0293, 0.2755], ["Sc", 0.0075, 0.4155, 0.888], ["O", 0.5476, 0.4494, 0.5961], ["O", 0.2023, 0.0695, 0.5606], ["O", 0.7298, 0.2168, 0.6528], ["O", 0.198, 0.5138, 0.1628], ["Sc", 0.2079, 0.7318, 0.5769], ["Mg", 0.487, 0.8477, 0.2119], ["O", 0.5828, 0.962, 0.6337], ["Sc", 0.0035, 0.8533, 0.3007], ["Sc", 0.7334, 0.3718, 0.5576], ["O", 0.7968, 0.1373, 0.1462], ["Mg", 0.6059, 0.6171, 0.2506], ["O", 0.3223, 0.43, 0.723], ["O", 0.4732, 0.9659, 0.3588], ["O", 0.636, 0.498, 0.9135], ["Sc", 0.6106, 0.9147, 0.4454], ["O", 0.665, 0.3458, 0.3951], ["N", 0.9593, 0.0674, 0.6574], ["O", 0.8945, 0.551, 0.8279], ["Sc", 0.9347, 0.9551, 0.0395], ["Mg", 0.6083, 0.6002, 0.5382], ["O", 0.9809, 0.5462, 0.3721], ["O", 0.5527, 0.7567, 0.5106], ["Mg", 0.4181, 0.3, 0.6555], ["O", 0.5059, 0.0923, 0.0396], ["O", 0.2875, 0.1659, 0.0566], ["Sc", 0.6572, 0.1651, 0.0163], ["Mg", 0.8825, 0.5365, 0.2295], ["Mg", 0.0019, 0.3588, 0.3935], ["Sc", 0.1137, 0.1013, 0.2742], ["Mg", 0.1095, 0.6272, 0.0566], ["Mg", 0.9053, 0.2422, 0.06], ["Mg", 0.4653, 0.9318, 0.9841], ["O", 0.0179, 0.7987, 0.4736], ["O", 0.0742, 0.3346, 0.7416], ["O", 0.8567, 0.3299, 0.9214], ["Sc", 0.7641, 0.6506, 0.7586], ["Mg", 0.2921, 0.4877, 0.8927], ["O", 0.5638, 0.2582, 0.8981], ["O", 0.1454, 0.8134, 0.7417], ["Sc", 0.847, 0.1284, 0.5298], ["N", 0.4201, 0.1456, 0.7381], ["N", 0.3718, 0.3743, 0.2674], ["O", 0.1415, 0.3647, 0.5036], ["O", 0.6452, 0.3242, 0.1209], ["Mg", 0.0565, 0.9794, 0.5147], ["Sc", 0.7961, 0.5207, 0.9819], ["O", 0.2131, 0.7516, 0.0065], ["O", 0.7178, 0.0819, 0.8633], ["O", 0.9768, 0.8404, 0.9077], ["Sc", 0.0182, 0.6898, 0.7998], ["O", 0.5019, 0.5691, 0.1142], ["O", 0.8933, 0.3633, 0.2118], ["Sc", 0.312, 0.9935, 0.4263], ["Sc", 0.2594, 0.3318, 0.1312], ["Sc", 0.7318, 0.7756, 0.1245], ["O", 0.3641, 0.7399, 0.2563], ["O", 0.7493, 0.5989, 0.1617], ["O", 0.2847, 0.1225, 0.3155], ["O", 0.8765, 0.2932, 0.4841]]}, "run_times": ["r²SCAN and HSE06 on the channel's crystal in our DFT code (8 atoms): 8 s on 16 vCPUs (Intel Xeon).", "melt, quench and vibrations of the glass with PET-MAD, 6 runs (112 atoms): 1,829 to 2,028 s each on 4 vCPUs (AMD EPYC).", "r²SCAN relaxation of the glass in our DFT code, 6 runs (112 atoms): 123 to 579 s each on 16 vCPUs (Intel Xeon).", "levels of the glass in our DFT code, once with HSE06 and twice with dielectric-dependent PBE0, 6 runs (112 atoms): 379 to 785 s each on 16 vCPUs (Intel Xeon).", "melt and quench of the insulator on the channel with PET-MAD, 10 runs (287 atoms): 539 to 2,625 s each on 16 vCPUs (AMD EPYC, Intel Xeon).", "r²SCAN relaxation of the stack in our DFT code, 10 runs (383 atoms): 215 to 644 s each on 16 vCPUs (Intel Xeon)."]}